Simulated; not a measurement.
{"formula": "Na4CaFe4(PO4)6", "space_group": "C2", "property": "orbital make-up of the electronic states", "method": {"name": "r²SCAN+U (U = 2.5 eV on Fe), with Löwdin's projections of the states", "program": "our DFT code", "known_error": "In our tests on eleven compounds of Cr to Ni, VASP's U, which acts on other orbitals than our DFT code's, gave the d states 1 to 9 points more of the valence edge, in one made the lowest empty state another band's, and moved the d states' centre up by up to 0.4 eV and the anion's p down by up to 0.6 in the five where those were compared, while another choice of orbitals often changes a share by 10 to 60% of itself."}, "notes": ["Our DFT code projects the states on free atoms' orbitals, made orthogonal by Löwdin's method, and our own script averages over energy, so counts and shares are approximate.", "A shell's centre is the mean energy of the middle 80% of its filled states, over all its element's atoms, and its marks are the means around their 10% and 90% points. Its count includes its share of the bonds, so a formally empty shell has one too.", "What a shell has below the lowest energy that is counted, as in the 2s bands of N, O and F, is left out, so its count can be short.", "Energies are from the valence-band top, and states are counted down to −12 eV. A shell may have gaps between its marks, so its centre is a mean and needn't be a level. Weight in a distant band can pull a mark far out, and the centre too.", "The U lowers the filled states of the shell that it acts on and raises the empty ones, so these figures depend on its size.", "The shares of the highest filled and the lowest empty state are means over any states that are degenerate with them. Those within 0.3 eV can differ, since a flatter band nearby can outweigh that state.", "The rest of the states lies in shells that aren't named, such as most elements' outer s, or in no orbital, as between the atoms. Most metals' empty p shells aren't projected on, so their neighbours' counts and shares take in part of that weight.", "The empty d shell of Ca is projected on for the shares, and not for the counts.", "The d shell of Ca is wide enough to take in part of the neighbours' states, so its weight in the filled states can be too high.", "The remaining notes are on the crystal's structure and ground state.", "In our tests on oxides, the gap in r²SCAN with a U missed measured ones by 0.5 eV on average, and was about as often too wide as too narrow.", "r²SCAN+U can choose the wrong magnetic order, or give one to a crystal that really has none."], "values": {"filled_shells": {"Fe 3d": {"electrons_per_atom": 5.6, "centre_eV": -5.85, "lower_mark_eV": -7.7, "upper_mark_eV": -2.0}, "P 3p": {"electrons_per_atom": 1.0, "centre_eV": -4.95, "lower_mark_eV": -6.8, "upper_mark_eV": -2.5}, "O 2p": {"electrons_per_atom": 5.1, "centre_eV": -2.75, "lower_mark_eV": -6.4, "upper_mark_eV": -0.4}}, "shares_within_0.3_eV_of_the_valence_band_top_percent": {"O 2p": 94, "Fe 3d": 4, "the rest": 2}, "shares_within_0.3_eV_of_the_conduction_band_bottom_percent": {"Fe 3d": 90, "O 2p": 8, "P 3p": 1, "the rest": 1}, "shares_of_the_highest_filled_state_percent": {"O 2p": 93, "Fe 3d": 5, "the rest": 1}, "shares_of_the_lowest_empty_state_percent": {"Fe 3d": 92, "O 2p": 6, "P 3p": 1, "the rest": 2}}, "structure": {"cell": {"a": 12.231, "b": 12.531, "c": 6.412, "beta": 113.89}, "sites": [["Na", "2a", 0, 0, 0], ["Na", "2a", 0, 0.2742, 0], ["Na", "4c", 0.0012, 0.7735, 0.2471], ["Ca", "2b", 0, 0.531, 0.5], ["Fe", "4c", 0.2201, 0.1155, 0.8878], ["Fe", "4c", 0.2298, 0.4262, 0.3921], ["P", "2a", 0, 0.5453, 0], ["P", "2b", 0, 0.9966, 0.5], ["P", "4c", 0.2466, 0.1668, 0.3861], ["P", "4c", 0.2469, 0.3727, 0.8844], ["O", "4c", 0.0529, 0.0656, 0.7155], ["O", "4c", 0.0554, 0.472, 0.2115], ["O", "4c", 0.0941, 0.6168, 0.9666], ["O", "4c", 0.0951, 0.9211, 0.4779], ["O", "4c", 0.1215, 0.6793, 0.5594], ["O", "4c", 0.1249, 0.8532, 0.0727], ["O", "4c", 0.1788, 0.1086, 0.1573], ["O", "4c", 0.1802, 0.4328, 0.655], ["O", "4c", 0.1797, 0.2674, 0.8778], ["O", "4c", 0.1857, 0.2761, 0.3671], ["O", "4c", 0.2364, 0.4451, 0.0754], ["O", "4c", 0.2338, 0.0979, 0.5788]], "relaxed_in": "r²SCAN+U (U = 2.5 eV on Fe)", "starting_structure": "a calculated one from the Materials Project"}, "ground_state": {"method": "r²SCAN+U", "program": "our DFT code", "energy_above_hull_meV_per_atom": 0, "magnetic_order": "antiferromagnetic"}, "run_times": {"this_property": ["Our DFT code, r²SCAN+U single point with density of states, 2 runs (78 atoms, 3×3×3 k-mesh, 245-point k-mesh for the density of states, spin-polarised): 63 to 82 min each on 16 vCPUs (Intel Xeon).", "Of these, the runs added for the analysis of the shells (methods run: r²SCAN+U) used 22 vCPU-hours.", "Of these, the runs added for the analysis of the band edges (methods run: r²SCAN+U) used 17 vCPU-hours.", "A calculation may also rest on runs that weren't added for it."]}}